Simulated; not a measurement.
{"title": "A matched pair for the selective deposition of Ru: Ru(tmm)(CO)₃, with SiMe₃(NMe₂) as the inhibitor, on Ru(0001) and on SnO₂", "precursor": "Ru(tmm)(CO)₃ [tricarbonyl(trimethylenemethane)ruthenium]", "inhibitor": "SiMe₃(NMe₂) [(dimethylamino)trimethylsilane]", "co-reactant": "H₂ [hydrogen]", "series": ["Selective deposition: Ru(tmm)(CO)₃ [tricarbonyl(trimethylenemethane)ruthenium], after SiMe₃(NMe₂) [(dimethylamino)trimethylsilane], on two surfaces. The first is bare Ru(0001), and the second is each member in turn"], "method": "Plane-wave PAW DFT, on periodic slabs. Learned potentials quenched any glass and proposed the poses and paths, and r²SCAN+rVV10 refined the lowest, so it gives the structures, bond lengths and charges. The other functionals' energies are single points on those structures, with hybrids only where the slab has a gap. A lower pose or path may exist, and only a few sorts of first reaction were searched. On a layer those were up to three sorts at what is left of the surface, and one attack on the inhibitor.", "known_errors": "Such calculations failed our test of whether they predict a measured selectivity. A kinetic rule, which we fixed beforehand, turned their energies into a call of growth on one surface, on the other, or with no selectivity. It was right for 22 of 50 published cases (44%), where always saying “no selectivity” is right for 25. Of the 25 selective cases it got 6 and had 3 backwards, and it called 9 of the other 25 selective. Where all the functionals agreed it was right for 19 of 38. On 24 further cases it got 11, as does that same guess. This tests the slabs, the energies and that rule together, and says nothing of any one energy's accuracy. The simpler comparisons of rates that are given here weren't tested themselves, and neither they nor the methods' agreement should be read as a forecast of whether or where a film grows. Each surface is one small, ideal patch, which is taken to stay as it is. A rate is that of the most reactive site that was found, however scarce, so a face with few such sites can seem as reactive as one with many. Steps, grain boundaries, dirt, later reactions, the precursor's decomposition in the gas and the growth of nuclei are left out, so a ratio of first steps' rates isn't a film's selectivity. This method's transition states missed our check against measurements: r²SCAN+rVV10 put 18 of 19, mostly of small molecules on silicon and metals, lower against the gas than experiments do, and was off by 0.38 eV on average (76% of their mean size, or 3.7 decades in a rate at 250 °C), and rev-vdW-DF2 by 0.30 eV (59%). A second check judged r²SCAN+rVV10's mean errors by pass marks that we fixed beforehand. Its measurements are mostly of small molecules, and its desorptions mostly of weakly bound ones, near 200 K. The 55 free-energy barriers to desorption from metals were 22% off, mostly too high, which passes, but is no better than guessing one value for all (rev-vdW-DF2 was 30% off, mostly too low, and misses). Without Au and Ag r²SCAN+rVV10's error is 32%, which would miss. The 31 on bare oxides and graphite were 18% off, which passes (rev-vdW-DF2 was 29% off, and misses). The 20 prefactors of desorption were 1.5 decades off, mostly too high, which only just passes, but is no better than guessing one value for all. The 16 free-energy barriers to a first reaction on metals were 26% off, mostly too low, which misses (rev-vdW-DF2 was 26% off, mostly too low, and misses). The 14 free-energy barriers to a layer's decomposition on metals were 51% off, mostly too high, which misses, and is no better than guessing one value for all (rev-vdW-DF2 was 50% off, and misses). The worst was four times too high, in a perfect layer that left its fragments no free site, and 3 more layers gave no value. The 10 chances that a precursor reacts at a collision were 4.2 decades off, too high in 8, which misses, and is no better than guessing one value for all (rev-vdW-DF2 was 4.0 decades off, too high in 8, and misses). About half of those references are our estimates from the dose that saturates a face, whereas the calculation is for its best site. The 12 chances that H₂ or CH₄ reacts at a collision with a metal were 1.6 decades off, too high in 12, which passes (rev-vdW-DF2 was 1.0 decades off, too high in 10, and passes). The 43 full layers' densities were 27% off, which misses. On metals the outcome was right for 42 of 43 molecules that react on heating, and 18 of 27 that leave whole, which misses. Another 5 of its slowest cases hadn't ended. No rate was checked for a precursor of Mo, Ru or Hf, on a native oxide, or for any precursor on a layer.", "definitions": "Energies are electronic ones, in eV, with no zero-point term. A binding energy, a top and a reaction energy count from the surface and the molecule apart, and are negative where they lie lower. A reaction's top is its highest saddle, or what stands in for one, and its products may lie higher still. Its barrier is that top above the whole molecule's bound state, as it's given. No barrier was searched between that state and the gas or a path's start, so the desorption barrier is taken as the binding's size. A reaction's values are those of the site where its path was followed, and its product may lie lower at another. A table of the fastest reaction's rates takes each method's own fastest at each temperature. But on a layer each reaction's way in from the gas was followed too, and gives the top where it's the harder step. A layer's loss counts from the intact layer, with any co-reactant apart. It's that of one of the better-held molecules, so a weaker one may go sooner, and the last ones later. A method that has no value for it is given r²SCAN+rVV10's in the fates. Those and the uptakes are a freshly dosed layer's, before any co-reactant. A star marks what is bound to the surface, and ·H a molecule or ligand that has taken up a hydrogen.", "rates": {"about": "Rates are by transition-state theory, from each named method's energies on r²SCAN+rVV10's structures, with a value for each temperature. The spread is the range of the methods' logarithms. rev-vdW-DF2 and optB88-vdW are close kin, so their agreement shows little. Gases are ideal, with their translation, rigid rotation, symmetry number and spin. Calculated vibrations are r²SCAN+rVV10's harmonic ones, of the whole molecule and of the surface's light atoms that it engages. A small imaginary one counts as real, and any under 50 cm⁻¹ is raised to that. Estimated vibrations come from a rule of ours, which turns a gas's rigid motions into soft vibrations and is fitted to calculated ones, so their prefactors are only typical ones. On 919 calculated states, most of them outside that fit, it misses the free energy's thermal part by 12% on average (about 13-fold in a rate at 280 °C), and by far more with bulky ligands, so it's shifted to match a like calculated state where there is one. For a bulky precursor that is bonded or reacting on an insulator's layer, that shift instead comes from fits of ours to how tightly its structure is held, made on about 4,000 calculated states. With each face left out in turn, they miss those states' thermal part by 5% on average (about threefold in a rate at 250 °C). They're less sure in the most crowded states, and at a top that is no saddle. On a conductor's layer the same fits are used, and are less sure, since they were made on insulators. They're corrected there by half of their mean miss on the clean face, for that precursor or else for others. Every site is taken to cover 0.2 nm², to match the calculated one, to ignore its neighbours and to trap each molecule that strikes it while it's empty. Desorption follows from that by detailed balance. “At once” marks a constant over kT/h, about 10¹³ s⁻¹, where this theory fails and no spread is given. A reaction's rate is how fast an unreacted site is converted for good, if that were its only reaction. A product can fall back until its by-product leaves, or until a further step uses it up, which is assumed to take a second. Only the time that a site spends unreacted is counted, unless a reaction's note says otherwise, so a rate can exceed that step's. A reaction with no barrier, whose product lies below the bound molecule, is taken straight from the gas, with no wait as that molecule, so its rate is an upper limit. A layer's group that leaves as a molecule counts as lost only once it's in the gas. An H atom that splits off an arriving molecule on a metal is assumed not to return. The rate includes the wait for a molecule, so it can't exceed the collisions, and methods that all reach that limit may still differ on the barrier. Tunnelling, other conformers and a weakly bound molecule's free gliding are left out, so the spread isn't the whole error. These are single steps on an ideal face, and not rates of growth.", "celsius": [150, 250, 350], "pressures_Pa": {"precursor": 10, "inhibitor": 100, "co-reactant": 100}}, "surfaces": {"Ru(0001)": {"is": "bare Ru(0001)", "work_function_eV": {"r²SCAN+rVV10": 5.15}}, "SnO₂": {"is": "hydroxylated rutile SnO₂(110), with 4.7 terminal OH and 4.7 bridging OH per nm²", "note": "Binding on this face changes with the number of layers. On the bare slab, split water is bound about 0.1 eV (6%) more weakly than with five or six.", "slab's_band_edges_from_the_vacuum_eV": {"r²SCAN+rVV10": {"highest_filled": -7.49, "lowest_empty": -5.2}, "HSE06-D3(BJ)": {"highest_filled": -8.39, "lowest_empty": -5.0}}}}, "precursor_on_the_clean_surfaces": {"Ru(0001)": {"cell": "1.01 nm², 64 atoms before the gas, 3×3 k-points and 540 eV", "doubts": ["Some of these results are doubtful; see the notes after them."], "whole_molecule": {"held_by": "10 bonds between its C and the face's Ru, 3 bonds between its Ru and the face's Ru and 1 bond between its O and the face's Ru", "shortest_distances_Å": {"its C to the face's Ru": 2.0, "its Ru to the face's Ru": 2.66, "its O to the face's Ru": 2.19}, "its_most_stretched_bond": "Ru–C, by 61%", "bader_charge_of_the_bound_molecule_e": -1.39, "binding_energy_eV": {"r²SCAN+rVV10": -4.17, "rev-vdW-DF2": -3.54, "optB88-vdW": -3.2, "spread": "0.97 eV (23%)"}, "vibrations": "calculated", "desorption": {"log10_prefactor_per_second_at_250_C": 18.9, "log10_rate_constant_per_second": {"r²SCAN+rVV10": [-32.3, -22.5, -15.8], "rev-vdW-DF2": [-24.7, -16.3, -10.7], "optB88-vdW": [-20.7, -13.1, -8.0], "spread": [11.6, 9.4, 7.8]}}}, "fastest_reaction_by_r²SCAN+rVV10_at_250_C": {"equation": "Ru(tmm)(CO)₃ → C₇H₅O₃Ru* + H*, by C–H scission", "doubts": ["Its top is the highest structure on the lowest way through all that DFT's search calculated, and may be no true saddle.", "Some of these results are doubtful; see the notes after them."], "sort": "scission of one of its C–H bonds", "lengths_at_its_top_Å": {"C–H, parting": 1.57}, "bader_charge_of_the_gas's_atoms_at_its_end_e": -1.74, "reaction_energy_eV": {"r²SCAN+rVV10": -4.55, "rev-vdW-DF2": -3.88, "optB88-vdW": -3.49, "spread": "1.06 eV (23%)"}, "vibrations": "calculated", "log10_prefactor_per_second_at_250_C": 13.1, "notes_on_the_results": {"doubts": ["An approximate top stands in for its transition state, so its rate is rough."]}}, "other_reactions": [{"equation": "Ru(tmm)(CO)₃ → Ru(tmm)(CO)₂* + CO*", "doubts": ["Some of these results are doubtful; see the notes after them."], "r²SCAN+rVV10": {"reaction_energy_eV": -4.26}, "notes_on_the_results": {"doubts": ["At 250 °C its product mostly falls back.", "Its top has no imaginary vibration among the atoms that were moved, so it's very flat, or needs more of the face to move.", "Its reaction energy is that of a lower form of the product, to which no way was calculated."]}}], "notes_on_the_results": {"doubts": ["The bound molecule has a bond far longer than in the gas (Ru–C, by 61%), so it's only loosely called whole. Its binding, and the barriers that count from it, are those of a molecule that has already opened or partly come apart."]}}, "SnO₂": {"cell": "1.29 nm², 180 atoms before the gas, 1×1 k-points and 540 eV", "whole_molecule": {"held_by": "no bond or hydrogen bond, going by distances", "shortest_distances_Å": {"its C to the face's H": 2.52}, "bader_charge_of_the_bound_molecule_e": 0.0, "binding_energy_eV": {"r²SCAN+rVV10": -0.56, "rev-vdW-DF2": -0.44, "optB88-vdW": -0.64, "HSE06-D3(BJ)": -0.61, "ωB97M-V": -0.57, "spread": "0.20 eV (36%)"}, "vibrations": "calculated", "desorption": {"log10_prefactor_per_second_at_250_C": 16.9, "log10_rate_constant_per_second": {"r²SCAN+rVV10": [11.6, 12.6, "at once"], "rev-vdW-DF2": ["at once", "at once", "at once"], "optB88-vdW": [10.6, 11.8, 12.6], "HSE06-D3(BJ)": [11.0, 12.2, 12.9], "ωB97M-V": [11.4, 12.5, "at once"]}}}, "fastest_reaction_by_r²SCAN+rVV10_at_250_C": {"equation": "O–H* + Ru(tmm)(CO)₃ → O–Ru(CO)₃(tmm·H)*", "doubts": ["Its top is the highest structure on the lowest way through all that DFT's search calculated, and may be no true saddle.", "Some of these results are doubtful; see the notes after them."], "sort": "addition of the face's O–H to its tmm ligand and its Ru", "lengths_at_its_top_Å": {"O–H, parting": 0.99, "H–C, forming": 2.46, "Ru–O, forming": 2.74}, "bader_charge_of_the_gas's_atoms_at_its_end_e": 0.73, "reaction_energy_eV": {"r²SCAN+rVV10": -0.88, "rev-vdW-DF2": -0.65, "optB88-vdW": -0.96, "HSE06-D3(BJ)": -0.85, "ωB97M-V": -1.0, "spread": "0.35 eV (40%)"}, "vibrations": "calculated", "log10_prefactor_per_second_at_250_C": 12.4, "notes_on_the_results": {"doubts": ["An approximate top stands in for its transition state, so its rate is rough.", "A stretch of that way, between two like minima, has no located saddle, and a higher one may lie there.", "Its reaction energy is that of a lower form of the product, to which no way was calculated."]}}, "other_reactions": [{"equation": "Ru(tmm)(CO)₃ → Ru(tmm)(CO)₂* + CO", "r²SCAN+rVV10": {"reaction_energy_with_the_by_product_in_the_gas_eV": 0.82}}]}}, "inhibitor_on_the_clean_surfaces": {"Ru(0001)": {"cell": "1.01 nm², 64 atoms before the gas, 3×3 k-points and 510 eV", "whole_molecule": {"held_by": "1 bond between its N and the face's Ru", "shortest_distances_Å": {"its N to the face's Ru": 2.35}, "its_most_stretched_bond": "Si–N, by 5%", "bader_charge_of_the_bound_molecule_e": 0.03, "binding_energy_eV": {"r²SCAN+rVV10": -1.45, "rev-vdW-DF2": -1.1, "optB88-vdW": -1.15, "spread": "0.35 eV (24%)"}, "vibrations": "calculated", "desorption": {"log10_prefactor_per_second_at_250_C": 18.7, "log10_rate_constant_per_second": {"r²SCAN+rVV10": [1.7, 5.0, 7.2], "rev-vdW-DF2": [5.9, 8.4, 10.0], "optB88-vdW": [5.3, 7.9, 9.6], "spread": [4.2, 3.4, 2.8]}}}, "fastest_reaction_by_r²SCAN+rVV10_at_250_C": {"equation": "SiMe₃(NMe₂) → C₅H₁₄NSi* + H*, by C–H scission", "doubts": ["Some of these results are doubtful; see the notes after them."], "sort": "scission of one of its C–H bonds", "lengths_at_its_top_Å": {"C–H, parting": 1.45}, "bader_charge_of_the_gas's_atoms_at_its_end_e": -0.6, "reaction_energy_eV": {"r²SCAN+rVV10": -2.25, "rev-vdW-DF2": -1.81, "optB88-vdW": -1.68, "spread": "0.57 eV (25%)"}, "vibrations": "calculated", "log10_prefactor_per_second_at_250_C": 12.0, "notes_on_the_results": {"doubts": ["Its reaction energy is that of a lower form of the product, to which no way was calculated."]}}, "other_reactions": [{"equation": "SiMe₃(NMe₂) → SiMe₃* + NMe₂*", "doubts": ["Some of these results are doubtful; see the notes after them."], "r²SCAN+rVV10": {"reaction_energy_eV": -2.14}, "notes_on_the_results": {"doubts": ["No path was found.", "On its path the molecule comes near its periodic image, so the values include that contact.", "Its reaction energy is that of a lower form of the product, to which no way was calculated."]}}]}, "SnO₂": {"cell": "1.29 nm², 180 atoms before the gas, 1×1 k-points and 540 eV", "whole_molecule": {"held_by": "1 hydrogen bond between its N and the face's H", "shortest_distances_Å": {"its N to the face's H": 1.76}, "bader_charge_of_the_bound_molecule_e": 0.07, "binding_energy_eV": {"r²SCAN+rVV10": -0.79, "rev-vdW-DF2": -0.72, "optB88-vdW": -0.92, "HSE06-D3(BJ)": -0.82, "spread": "0.20 eV (25%)"}, "vibrations": "calculated", "desorption": {"log10_prefactor_per_second_at_250_C": 17.7, "log10_rate_constant_per_second": {"r²SCAN+rVV10": [9.5, 11.1, 12.2], "rev-vdW-DF2": [10.4, 11.8, 12.7], "optB88-vdW": [8.0, 9.8, 11.1], "HSE06-D3(BJ)": [9.1, 10.8, 11.9], "spread": [2.0, 1.6]}}}, "fastest_reaction_by_r²SCAN+rVV10_at_250_C": {"equation": "O–H* + SiMe₃(NMe₂) → O–SiMe₃* + HNMe₂", "doubts": ["Some of these results are doubtful; see the notes after them."], "sort": "exchange of its NMe₂ with the face's O–H", "lengths_at_its_top_Å": {"O–H, parting": 1.86, "H–N, forming": 1.02, "Si–O, forming": 1.82}, "reaction_energy_with_the_by_product_in_the_gas_eV": {"r²SCAN+rVV10": -0.8, "rev-vdW-DF2": -0.69, "optB88-vdW": -0.83, "HSE06-D3(BJ)": -0.89, "spread": "0.20 eV (25%)"}, "desorption_barrier_of_the_by_product_eV": {"r²SCAN+rVV10": 0.41, "rev-vdW-DF2": 0.38, "optB88-vdW": 0.52, "HSE06-D3(BJ)": 0.4, "spread": "0.14 eV (34%)"}, "vibrations": "calculated", "log10_prefactor_per_second_at_250_C": 11.3, "notes_on_the_results": {"doubts": ["Another proposed path, which might be lower, came to nothing in DFT."]}}, "other_reactions": [{"equation": "SiMe₃(NMe₂) → SiC₅H₁₅N(H)*, with what it took from the face in brackets", "r²SCAN+rVV10": {"reaction_energy_eV": -1.0}, "notes_on_the_results": {"doubts": ["No barrier was found.", "At 250 °C its product mostly falls back."]}}]}}, "inhibitor_layers": {"Ru(0001)": {"form": "a layer of SiC₅H₁₄N from SiMe₃(NMe₂), held by C–Ru and N–Ru bonds (SiMe₃(NMe₂) → SiC₅H₁₄N* + ½ H₂)", "molecules_in_the_cell": 3, "molecules_per_nm2": 1.9, "height_Å": 5.4, "bonds_to_the_face": {"C–Ru": {"for_each_molecule": 3.0, "mean_Å": 2.33}, "N–Ru": {"for_each_molecule": 1.0, "mean_Å": 2.34}}, "share_of_the_face_hidden_from_above": 0.8, "widest_opening_from_above_Å": 1.8, "widest_opening_with_one_missing_Å": 7.6, "energy_of_adding_the_first_eV": {"r²SCAN+rVV10": -1.65, "rev-vdW-DF2": -1.35, "optB88-vdW": -1.29, "spread": "0.36 eV (22%)"}, "loss_by_heat": {"equation": "C₅H₁₄NSi* → CH₂* + C₄H₁₂NSi*", "doubts": ["Only the scission of one of each molecule's Si–C bonds was searched. Its other bonds may part far sooner.", "Some of these results are doubtful; see the notes after them."], "reaction_energy_eV": {"r²SCAN+rVV10": -0.73, "rev-vdW-DF2": -0.68, "optB88-vdW": -0.59, "spread": "0.14 eV (19%)"}, "vibrations": "calculated and estimated", "log10_rate_of_crossing_its_top_per_molecule_per_second": {"r²SCAN+rVV10": [10.1, 10.6, 11.0], "rev-vdW-DF2": [10.3, 10.8, 11.1], "optB88-vdW": [9.4, 10.1, 10.5], "spread": [0.9, 0.7, 0.6]}, "notes_on_the_results": {"doubts": ["By r²SCAN+rVV10 at 250 °C its product mostly falls back, so its rate of crossing is an upper limit on its decomposing by this path.", "Another proposed path, which might be lower, came to nothing in DFT.", "In C₅H₁₄NSi* → CH₂* + C₄H₁₂NSi* nothing was followed to the gas. Its products were reached by no joined path, and may still lie far above their lowest places. So the molecule may decompose nearly as fast as it crosses that top.", "Its reaction energy is that of a lower form of the product, to which no way was calculated."]}}, "loss_by_H₂": {"equation": "C₅H₁₄NSi* + H₂ → SiMe₃(NMe₂) + H*", "doubts": ["Some of these results are doubtful; see the notes after them."], "reaction_energy_with_the_by_product_in_the_gas_eV": {"r²SCAN+rVV10": 0.61, "rev-vdW-DF2": 0.45, "optB88-vdW": 0.54, "spread": "0.16 eV (26%)"}, "vibrations": "calculated", "log10_rate_per_molecule_per_second": {"r²SCAN+rVV10": [-1.6, 2.5, 4.5], "rev-vdW-DF2": [1.6, 3.6, 3.9], "optB88-vdW": [2.0, 3.4, 3.5], "spread": [3.6, 1.1, 1.0]}, "notes_on_the_results": {"doubts": ["Its path passes through a minimum at -1.14 eV in r²SCAN+rVV10, and its rate includes the wait there, with another state's vibrations standing in for that minimum's.", "This is of H₂'s binding. The face has rearranged under the bound molecule, in that 2 of its Ru–C and 1 of its Ru–H bonds parted. The binding includes that, and no barrier to it was searched for.", "This is of H₂'s binding. The bound molecule has a bond far longer than in the gas (H–H, by 31%), so it's only loosely called whole.", "The layer is crowded, in that its weakest molecule gains 0.4 eV less than a lone one in r²SCAN+rVV10. Any one molecule's loss can relieve that, so a fast loss may only thin the layer."]}}}, "SnO₂": {"form": "a layer of SiC₃H₉ from SiMe₃(NMe₂), held by Si–O bonds, in place of some of the face's H (SiMe₃(NMe₂) + H* → SiC₃H₉* + C₂H₇N)", "molecules_in_the_cell": 3, "molecules_per_nm2": 2.3, "height_Å": 3.5, "bonds_to_the_face": {"Si–O": {"for_each_molecule": 1.0, "mean_Å": 1.66}}, "share_of_the_face_hidden_from_above": 0.76, "widest_opening_from_above_Å": 1.6, "widest_opening_with_one_missing_Å": 6.4, "face's_protons_left_in_the_cell": {"O–H": 9}, "energy_of_adding_the_first_eV": {"r²SCAN+rVV10": -0.8, "rev-vdW-DF2": -0.68, "optB88-vdW": -0.83, "HSE06-D3(BJ)": -0.89, "ωB97M-V": -0.83, "spread": "0.21 eV (26%)"}, "loss_by_heat": {"equation": "C₃H₉OSi* + H* → C₃H₁₀OSi", "reaction_energy_with_the_by_product_in_the_gas_eV": {"r²SCAN+rVV10": 2.5, "rev-vdW-DF2": 2.2, "optB88-vdW": 2.47, "HSE06-D3(BJ)": 2.55, "ωB97M-V": 2.59, "spread": "0.39 eV (16%)"}, "vibrations": "calculated", "log10_rate_per_molecule_per_second": {"r²SCAN+rVV10": [-9.8, -4.3, -0.6], "rev-vdW-DF2": [-6.3, -1.5, 1.8], "optB88-vdW": [-9.4, -4.0, -0.4], "HSE06-D3(BJ)": [-10.4, -4.8, -1.0], "ωB97M-V": [-10.9, -5.2, -1.4], "spread": [4.6, 3.7, 3.2]}, "notes_on_the_results": {"doubts": ["Its energy rises all the way to its products, with no transition state."]}}, "notes_on_the_results": {"doubts": ["By r²SCAN+rVV10 this form wouldn't be taken up in 100 s at 100 Pa and then stay for a second, between 100 and 300 °C, so the layer may not form."]}}}, "precursor_on_a_full_layer": {"Ru(0001)": {"note": "These take the layer as given, though r²SCAN+rVV10 doesn't show it to stay at 150 or 250 or 350 °C.", "cell": "1.57 nm², with 163 atoms in the slab and its layer, 2×2 k-points and a cutoff of 540 eV", "not_searched": ["No attack on the inhibitor was searched, since none of the usual sorts suits it and this precursor."], "whole_molecule": {"held_by": "no bond or hydrogen bond, going by distances", "shortest_distances_Å": {"its O to an inhibitor's H": 2.4}, "height_of_its_Ru_above_the_undisturbed_layer's_highest_heavy_atom_Å": 2.3, "bader_charge_of_the_bound_molecule_e": -0.02, "binding_energy_eV": {"r²SCAN+rVV10": -0.45, "rev-vdW-DF2": -0.33, "optB88-vdW": -0.55, "spread": "0.22 eV (49%)"}, "vibrations": "estimated", "desorption": {"log10_rate_constant_per_second": {"r²SCAN+rVV10": ["at once", "at once", "at once"], "rev-vdW-DF2": ["at once", "at once", "at once"], "optB88-vdW": [12.3, "at once", "at once"]}}}, "notes_on_the_results": {"doubts": ["The whole precursor binds more strongly once it has entered between the inhibitors, which is listed as a reaction."]}}, "SnO₂": {"note": "These take the layer as given, though r²SCAN+rVV10 doesn't show it to stay at 150 or 250 or 350 °C.", "cell": "1.29 nm², with 216 atoms in the slab and its layer, 1×1 k-points and a cutoff of 540 eV", "not_searched": ["No attack on the inhibitor was searched, since none of the usual sorts suits it and this precursor."], "whole_molecule": {"held_by": "no bond or hydrogen bond, going by distances", "shortest_distances_Å": {"its H to an inhibitor's H": 2.28}, "height_of_its_Ru_above_the_undisturbed_layer's_highest_heavy_atom_Å": 3.6, "bader_charge_of_the_bound_molecule_e": -0.01, "binding_energy_eV": {"r²SCAN+rVV10": -0.4, "rev-vdW-DF2": -0.34, "optB88-vdW": -0.52, "HSE06-D3(BJ)": -0.45, "spread": "0.18 eV (45%)"}, "vibrations": "estimated", "desorption": {"log10_rate_constant_per_second": {"r²SCAN+rVV10": ["at once", "at once", "at once"], "rev-vdW-DF2": ["at once", "at once", "at once"], "optB88-vdW": [12.7, "at once", "at once"], "HSE06-D3(BJ)": ["at once", "at once", "at once"]}}}}}, "precursor_on_a_layer_with_one_molecule_missing": {"Ru(0001)": {"note": "These take the layer as given, though r²SCAN+rVV10 doesn't show it to stay at 150 or 250 or 350 °C.", "cell": "1.57 nm², with 142 atoms in the slab and its layer, 2×2 k-points and a cutoff of 540 eV", "not_searched": ["No further reaction was searched, since in the learned potential the precursor reacts freely with the face itself."], "whole_molecule": {"held_by": "bonding of its C to the face's Ru, bonding of its Ru to the face's Ru and bonding of its O to the face's Ru", "shortest_distances_Å": {"its Ru to the face's Ru": 2.62, "its C to the face's Ru": 1.95}, "height_of_its_Ru_above_the_undisturbed_layer's_highest_heavy_atom_Å": -2.3, "bader_charge_of_the_bound_molecule_e": -1.38, "binding_energy_eV": {"r²SCAN+rVV10": -3.9, "rev-vdW-DF2": -3.33, "optB88-vdW": -3.19, "spread": "0.71 eV (18%)"}, "vibrations": "estimated", "desorption": {"log10_prefactor_per_second_at_250_C": 19.0, "log10_rate_constant_per_second": {"r²SCAN+rVV10": [-27.3, -18.4, -12.4], "rev-vdW-DF2": [-20.4, -12.9, -7.8], "optB88-vdW": [-18.8, -11.6, -6.7], "spread": [8.5, 6.8, 5.7]}}}, "fastest_reaction_by_r²SCAN+rVV10_at_250_C": {"equation": "Ru(tmm)(CO)₃ → Ru(tmm)(CO)₂* + CO*", "doubts": ["Some of these results are doubtful; see the notes after them."], "sort": "scission of its Ru–CO bond", "vibrations": "estimated", "notes_on_the_results": {"doubts": ["Its energy rises all the way to its products, with no transition state. By r²SCAN+rVV10 at 250 °C its product mostly falls back, so its rate rests on the assumed further step, and would be higher if that is quicker, as when its parts move apart on the metal or one of them desorbs."]}}}, "SnO₂": {"note": "These take the layer as given, though r²SCAN+rVV10 doesn't show it to stay at 150 or 250 or 350 °C.", "cell": "1.29 nm², with 204 atoms in the slab and its layer, 1×1 k-points and a cutoff of 540 eV", "not_searched": ["No attack on the inhibitor was searched, since none of the usual sorts suits it and this precursor."], "whole_molecule": {"held_by": "no bond or hydrogen bond, going by distances", "shortest_distances_Å": {"its C to the face's H": 2.48}, "height_of_its_Ru_above_the_undisturbed_layer's_highest_heavy_atom_Å": 1.1, "bader_charge_of_the_bound_molecule_e": 0.0, "binding_energy_eV": {"r²SCAN+rVV10": -0.71, "rev-vdW-DF2": -0.59, "optB88-vdW": -0.88, "HSE06-D3(BJ)": -0.76, "spread": "0.29 eV (41%)"}, "vibrations": "estimated", "desorption": {"log10_prefactor_per_second_at_250_C": 17.6, "log10_rate_constant_per_second": {"r²SCAN+rVV10": [10.4, 11.8, 12.7], "rev-vdW-DF2": [11.8, 13.0, "at once"], "optB88-vdW": [8.4, 10.2, 11.3], "HSE06-D3(BJ)": [9.9, 11.4, 12.3], "spread": [3.4, 2.8, null]}}}, "fastest_reaction_by_r²SCAN+rVV10_at_250_C": {"equation": "O–H* + Ru(tmm)(CO)₃ → O–Ru(CO)₃(tmm·H)*", "doubts": ["Some of these results are doubtful; see the notes after them."], "sort": "addition of the face's O–H to its tmm ligand and its Ru", "lengths_at_its_top_Å": {"O–H, parting": 1.48, "H–C, forming": 1.31, "Ru–O, forming": 3.26}, "vibrations": "calculated and estimated", "log10_prefactor_per_second_at_250_C": 12.7, "notes_on_the_results": {"doubts": ["By r²SCAN+rVV10 at 250 °C its product mostly falls back, so its rate rests on the assumed further step, and would be higher if that is quicker.", "Other bonds changed too, or an inhibitor was pushed up, and the energies include that."]}}, "other_reactions": [{"equation": "Ru(tmm)(CO)₃ → Ru(tmm)(CO)₂* + CO", "doubts": ["Some of these results are doubtful; see the notes after them."], "r²SCAN+rVV10": {"reaction_energy_with_the_by_product_in_the_gas_eV": 0.91}, "notes_on_the_results": {"doubts": ["Its saddle wasn't followed down to the reactants and the products."]}}]}}, "comparison": {"about": "These are calculated steps on ideal slabs, and no forecast of whether or where a film grows, even where the methods agree. A rule that we built on such steps called 22 of 50 published cases of selective deposition rightly (44%), where always saying “no selectivity” gets 25. What follows comes from the same states as the rates above. The precursor's uptake is how often an empty site gains it for at least a second. Where the bound molecule stays that long, every collision is assumed to count, less any that a calculated saddle before that state turns back. Otherwise it's the collisions times the chance of its likeliest reaction that leaves its central atom there. It has a range where a product can fall back or carry that atom off, or where the whole molecule, if it ignored its neighbours, would fill most sites but leaves within a second, as the further step that uses that state up takes a second or no time. Where r²SCAN+rVV10 has a by-product leave within that second, its calculated exit is the further step, and gives no range. By our own criterion the inhibitor stays where a lone molecule takes the layer's form within 100 s at 100 Pa, and then can't return to the gas within a second. A form that loses an H to a metal, or an acidic one to a bare metallic nitride's N or a metal's adsorbed O (whose hop to the metal is assumed), stays instead unless it's over 0.2 eV uphill in free energy, with that H adsorbed or gone as H₂ at 0.1 Pa, and always where we lack the H's energy. The layer is then taken to be complete, unless heat removes one of its molecules, or takes one over the top of a scission on a metal (other than a β hydrogen's), within a second, which may only thin it, and the precursor then has no rate. Nor has it where a form that wouldn't last crosses such a top, or loses one of two fragments other than H, sooner than it returns to the gas. Otherwise, where no form stays the surface is taken to be clean, though a few molecules may still break there, and where only another form does, whose layer wasn't calculated, the precursor has no rate. A layer is full by our own cut-off on what a further molecule gains, and a missing molecule's site is as it was before the inhibitor came. Further bonds, cross-links and reactions of a molecule's leftover ligands are left out, and only a few sorts of loss were searched. A form that has given off a by-product is assumed not to return, though on a hydroxylated oxide it might, by taking a neighbouring OH's proton.", "the_inhibitor's_fate": {"Ru(0001)": {"note": "These leave out a possible way of decomposing, which wasn't searched.", "r²SCAN+rVV10": ["thins or decomposes", "thins or decomposes", "thins or decomposes"], "rev-vdW-DF2": ["thins or decomposes", "thins or decomposes", "thins or decomposes"], "optB88-vdW": ["thins or decomposes", "thins or decomposes", "thins or decomposes"]}, "SnO₂": {"r²SCAN+rVV10": ["reacts too slowly to stay", "reacts too slowly to stay", "reacts too slowly to stay"], "rev-vdW-DF2": ["reacts too slowly to stay", "reacts too slowly to stay", "reacts too slowly to stay"], "optB88-vdW": ["stays", "stays", "stays"], "HSE06-D3(BJ)": ["reacts too slowly to stay", "stays", "stays"]}}, "log10_of_the_precursor's_uptake_on_Ru(0001)_over_that_on_SnO₂": {"without the inhibitor": {"r²SCAN+rVV10": [11.8, 10.9, "9.5 to 11.8"], "rev-vdW-DF2": [12.2, "10.6 to 12.9", "9.6 to 13.7"], "optB88-vdW": [8.8, "7.9 to 9.9", "7.3 to 11.2"], "spread": [3.4, 3.0, 2.5]}}, "at_250_C": {"the inhibitor": "By r²SCAN+rVV10, on Ru(0001) the inhibitor thins or decomposes, and on SnO₂ it reacts too slowly to stay. On Ru(0001) heat breaks up a better-held molecule of the layer in very roughly 10^-11 s (C₅H₁₄NSi* → CH₂* + C₄H₁₂NSi*, -0.7 eV), though its fragments may rejoin. What that leaves can differ from the calculated gap. On Ru(0001) H₂ removes a better-held molecule of the layer in about 10^-3 s (C₅H₁₄NSi* + H₂ → SiMe₃(NMe₂) + H*, +0.6 eV), which may only thin it, as it's crowded. What that leaves can differ from the calculated gap. On SnO₂ the inhibitor would react in about 10^2.2 s, so a longer dose or a slightly lower barrier would leave some of it. By optB88-vdW and HSE06-D3(BJ), on SnO₂ it stays.", "without the inhibitor": "By r²SCAN+rVV10, on Ru(0001) the precursor binds by 4.2 eV and stays, and is assumed to be taken up at every collision, which is an upper limit, as any barrier on its way in is left out. On Ru(0001) its bound state already has a bond far longer than in the gas, and so is partly reacted. On SnO₂ the precursor is taken up by reacting (O–H* + Ru(tmm)(CO)₃ → O–Ru(CO)₃(tmm·H)*), at very roughly 10^-7 s⁻¹. On SnO₂ the top is approximate, so the rate is rough. On SnO₂ part of that reaction's way has no calculated top, so the rate may be too high. Its calculated uptake is at least tenfold faster on Ru(0001) by all 3 methods."}}}